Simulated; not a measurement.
{"formula": "Cs2CaI3Br", "space_group": "Immm", "property": "Bader charges", "method": {"name": "r²SCAN+rVV10, with Bader's analysis of the density", "program": "our DFT code", "known_error": "In our tests on over 100 crystals, our DFT code's and VASP's mean charges of an element differed by 0.01 e in the median, and by about 0.3 e at most, in perchlorates, where our DFT code's match a calculation with all the electrons."}, "notes": ["A Bader charge is not an oxidation state: in a salt it's usually smaller, and in an alloy it also counts how the atoms share the space.", "Our own script averages the atoms' charges, and gives any maximum of the density on a bond between two like atoms of a non-metal or metalloid to those atoms.", "The values leave out spin–orbit coupling.", "The remaining notes are on the crystal's structure and ground state.", "The gap of a halide in r²SCAN+rVV10 is typically 25 to 35% too narrow, by our tests.", "With spin–orbit coupling a gap in r²SCAN+rVV10 is usually too narrow, so it needn't be nearer the real one than the gap without."], "values": {"mean_charges_e": {"Cs": 0.84, "Ca": 1.52, "I": -0.8, "Br": -0.82}, "mean_basin_volumes_Å3": {"Cs": 42.1, "Ca": 13.7, "I": 57.7, "Br": 41.4}}, "structure": {"cell": {"a": 5.637, "b": 6.036, "c": 19.187}, "sites": [["Cs", "4i", 0, 0, 0.3601], ["Ca", "2a", 0, 0, 0], ["I", "2d", 0.5, 0, 0.5], ["I", "4i", 0, 0, 0.1629], ["Br", "2b", 0, 0.5, 0.5]], "relaxed_in": "r²SCAN+rVV10", "starting_structure": "a calculated one from the Alexandria database"}, "ground_state": {"method": "r²SCAN+rVV10", "program": "our DFT code", "energy_above_hull_meV_per_atom": 19, "magnetic_order": "none"}, "notes_on_the_results": {"notes": ["The basins leave out 4% of the cell, where the density is under 0.001 electrons per bohr³."]}, "run_times": {"this_property": ["Our DFT code, r²SCAN+rVV10 single point with Bader charges (7 atoms, 144 k-points): 48 s on 4 vCPUs (Intel Xeon)."]}}